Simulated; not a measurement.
{"formula": "MgMnTeO6", "space_group": "P-31c", "property": "refractive index and optical absorption", "method": {"name": "r²SCAN+U by independent particles, moved to HSE06's gap, without excitons, local fields, phonons or spin–orbit coupling", "program": "dft", "known_error": "We have no test on magnets, and in our tests on 54 other crystals with direct gaps over 1.2 eV, it missed the refractive index measured below the gap by 3% on average."}, "notes": ["In a magnet one shift for all transitions is crude, and those within an ion's own shell, which colour many such crystals, are missing. If p, d or f levels of Te form a band edge, spin–orbit coupling mixes them, which can brighten a weak or forbidden transition, though not one that parity forbids, and can shrink the spread between polarisations.", "The onsets share the error of HSE06's gap. In our tests on 44 magnetic insulators of 3d metals, HSE06 missed the measured gap, mostly an edge of absorption, by 0.7 eV on average, and was usually too wide.", "The remaining notes are on the crystal's structure and ground state.", "In our tests on oxides, the gap in r²SCAN with a U missed measured ones by 0.5 eV on average, and was about as often too wide as too narrow.", "r²SCAN+U can choose the wrong magnetic order, or give one to a crystal that really has none."], "caution": "Some of these results are doubtful; see the notes after them.", "structure": {"cell": {"a": 4.971, "c": 9.061}, "sites": [["Mg", "2b", 0, 0, 0], ["Mn", "2c", "1/3", "2/3", 0.25], ["Te", "2d", "2/3", "1/3", 0.25], ["O", "12i", 0.0038, 0.3579, 0.1351]], "relaxed_in": "r²SCAN+U (U = 1.7 eV on Mn)", "starting_structure": "a calculated one from the Alexandria database"}, "values": {"refractive_index_at_long_wavelengths": 2.07, "electronic_permittivity": 4.29, "refractive_index_at_589_nm": 2.14, "refractive_index_at_589_nm_by_polarisation": {"across c": 2.2, "along c": 2.0}, "birefringence_at_long_wavelengths": 0.18, "birefringence_at_589_nm": 0.204, "abbe_number": 22, "onset_of_direct_absorption_at_1_per_μm_eV": 4.21, "onset_above_band_gap_eV": 0.22, "onset_of_direct_absorption_at_10_per_μm_eV": 4.34, "direct_absorption_at_589_nm_per_μm": 0, "efficiency_of_an_ideal_solar_cell_0.5_μm_thick_by_direct_absorption_percent": 0.0}, "ground_state": {"method": "r²SCAN+U", "program": "dft", "energy_above_hull_meV_per_atom": 0, "magnetic_order": "antiferromagnetic"}, "notes_on_the_results": {"notes": ["Every transition is moved up by 1.30 eV, which makes the least direct gap 4.02 eV, as in HSE06. The band gap in HSE06 is 3.99 eV, and without phonons nothing is absorbed between the two.", "The transition across r²SCAN+U's least direct gap is forbidden or nearly so: its Kane energy 2|p|²/m is under 0.01 eV. The first transition at that point whose mean Kane energy is 1 eV or more lies 1.85 eV higher.", "Some polarisation reaches 1 per μm at 4.18 eV, and at 4.28 eV all of them do, a spread of 0.10 eV. By axis, it is first reached at 4.19 eV across c and 4.27 eV along c.", "Up to 11 eV, the mean ε₂, smoothed, has peaks of 4.4 at 5.1 eV and 5.7 at 6.4 eV.", "The order of its spins splits polarisations that the given structure makes alike, so the spread of the onsets is unsure, and the birefringence may owe something to that order."]}, "run_times": {"this_property": ["HSE06 single point with band energies (36 atoms, 20 k-points, bands at 6 k-points, spin-polarised): 1.8 min on 16 vCPUs (AMD EPYC).", "r²SCAN+U single point with independent-particle optics, 2 runs (36 atoms, 128 k-points, spin-polarised): 77 s (1 k-point for the optics, 72 empty bands) and 87 min (112 empty bands) on 16 vCPUs (AMD EPYC).", "Together these used 24 vCPU-hours."]}}